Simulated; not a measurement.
{"formula": "RbNaMoF6", "space_group": "P-31c", "property": "electric field gradients and quadrupole couplings", "method": {"name": "r²SCAN+U (U = 2.7 eV on Mo)", "program": "dft", "known_error": "In our tests on 74 crystals, none a known magnet or with a U, 83 quadrupole couplings lay typically 10% from the measured ones, but small ones can be far off, and in four salts with nearly degenerate d orbitals Fe's Mössbauer splittings were mostly 1.6 to 3 times too large."}, "notes": ["The gradients are for atoms at rest. Vzz is the tensor's principal value of largest size. A coupling is the size of eQVzz/h, for the isotope's tabulated quadrupole moment Q (Stone, IAEA, INDC(NDS)-0833, 2021).", "The gradients are those of the magnetic state, whose order, uneven filling of the orbitals or slight distortion can give a site a gradient or an asymmetry that the structure's symmetry forbids. Where it makes a site's atoms differ, the largest is given. An NQR line leaves out the hyperfine field of that order, which would split it.", "The remaining notes are on the crystal's structure and ground state.", "The gap in r²SCAN+U may be too narrow, but a U on Mo or W can also open a gap in a crystal that is really a metal.", "r²SCAN+U can choose the wrong magnetic order, or give one to a crystal that really has none."], "caution": "The crystal's structure or ground state is in some doubt; see the notes after the results.", "structure": {"cell": {"a": 5.722, "c": 11.846}, "sites": [["Rb", "2b", 0, 0, 0], ["Na", "2c", "1/3", "2/3", 0.25], ["Mo", "2d", "2/3", "1/3", 0.25], ["F", "12i", 0.0444, 0.3924, 0.6547]], "relaxed_in": "r²SCAN+U (U = 2.7 eV on Mo)", "starting_structure": "a calculated one from the Alexandria database"}, "values": {"sites": {"Rb": {"Vzz_1e21_V_per_m2": -3.11, "asymmetry": 0.0, "isotope": "87Rb", "quadrupole_coupling_size_MHz": 10.0, "highest_NQR_line_MHz": 5.01}, "Na": {"Vzz_1e21_V_per_m2": 0.44, "asymmetry": 0.0, "Vzz_axis": "along c", "isotope": "23Na", "quadrupole_coupling_size_MHz": 1.12, "highest_NQR_line_MHz": 0.558}, "Mo": {"Vzz_1e21_V_per_m2": 19.5, "asymmetry": 0.0, "isotope": "95Mo", "quadrupole_coupling_size_MHz": 10.4, "highest_NQR_line_MHz": 3.12}, "F": {"Vzz_1e21_V_per_m2": 7.45, "asymmetry": 0.49}}}, "ground_state": {"method": "r²SCAN+U", "program": "dft", "energy_above_hull_meV_per_atom": 31, "magnetic_order": "ferromagnetic", "kind_of_order_is_decided_in_this_method": false}, "notes_on_the_results": {"notes": ["The remaining notes are on the crystal's structure and ground state.", "The magnetic order is undecided, since the lowest states are too close to rank with confidence.", "The electrons with a U may settle in several states, and this is the lowest that a search found in this cell."]}, "run_times": {"this_property": ["r²SCAN+U single point with electric field gradients (18 atoms, 150 k-points, spin-polarised): 24 s on 16 vCPUs (Intel Xeon)."]}}